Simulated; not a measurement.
{"formula": "Sr3Ga3Ge2SbO14", "space_group": "P321", "property": "vacancy", "of": {"defect": "Ga vacancy", "charge": 0}, "method": {"name": "r²SCAN supercell, relaxed in a fixed cell", "program": "dft", "known_error": "In 25 pure metals the vacancy's energy was 0.3 eV from the measured one on average and up to 1.1 eV off, and five vacancies other than O's in compounds with a gap were 0.2 to 1.1 eV too low; no alloy or metallic compound was checked, and of magnetic compounds only two oxides, whose O vacancies were 0.3 and 0.9 eV too high."}, "notes": ["It is in a supercell of 138 atoms that repeats every 10.3 Å.", "In the compound the chemical potential of Ga is at most its element's, and wherever it is lower, the vacancy costs less by as much.", "Only the neutral defect was calculated, though in a crystal with a gap a charged one may cost less.", "The values leave out spin–orbit coupling.", "The remaining notes are on the crystal's structure and ground state.", "The gap in r²SCAN is typically 20 to 30% too narrow, by our tests."], "values": {"formation_energy_with_its_atom_put_in_its_element_eV": 9.79, "the_same_with_no_atom_moved_eV": 10.92, "element_as": "α-Ga (space group Cmce)", "change_of_net_moment_muB": 1.0}, "structure": {"cell": {"a": 8.38, "c": 5.13}, "sites": [["Sr", "3e", 0.4284, 0, 0], ["Ga", "3f", 0.7548, 0, 0.5], ["Ge", "2d", "1/3", "2/3", 0.4715], ["Sb", "1a", 0, 0, 0], ["O", "2d", "1/3", "2/3", 0.8059], ["O", "6g", 0.0897, 0.2187, 0.769], ["O", "6g", 0.16, 0.6974, 0.3239]], "relaxed_in": "r²SCAN", "starting_structure": "a calculated one from the Materials Cloud three-dimensional crystals database, as copied in the data set Massive Atomic Diversity"}, "ground_state": {"method": "r²SCAN", "program": "dft", "energy_above_hull_meV_per_atom": 0, "magnetic_order": "none"}, "notes_on_the_results": {"notes": ["Relaxing moves the nearest atoms: 4 O by 0.14 Å outwards on average. That counts only the distance from the site, and the whole move is up to 3.33 Å. The distances that shorten by 0.4 Å or more, to under 3.6 Å, are 1 O–Sr from 5.67 to 2.60 Å, 1 O–O from 3.34 to 1.33 Å, 1 Ga–O from 3.83 to 2.30 Å, 1 O–Sr from 3.81 to 3.36 Å, 1 O–Sr from 4.25 to 3.57 Å, 1 O–Sb from 4.26 to 2.89 Å and 7 more, which may include new bonds.", "The crystal's gap in r²SCAN is 3.92 eV, and the vacancy leaves 7.0 electrons in it, about 0.6 eV above the valence band (from 0.4 to 0.9 eV in this cell), and 1.0 empty states in it, about 2.1 eV above the valence band, and 2.0 empty states in it, about 3.5 eV above the valence band. Further filled levels lie up to about 0.3 eV above the valence band.", "A learned potential (PET-OMat) gave DFT its first guess. It also pushed the atoms around this vacancy to look for other minima, and the lowest that it reached in that way led DFT to a higher form. Six further starting structures for DFT had a new bond between two of the vacancy's anions, or one anion moved into the empty site. One of the second kind gave the lowest form. Also relaxed: the same site from a starting structure with bonded anions, 0.39 eV higher (its largest move is O's 1.18 Å, its shortest new contact is O–O at 1.33 Å and its highest filled level lies about 0.8 eV above the valence band); the same site from a starting structure with bonded anions, 0.42 eV higher (its largest move is O's 1.46 Å, its shortest new contact is O–O at 1.34 Å and its highest filled level lies about 1.0 eV above the valence band); the same site from a pushed guess, 0.49 eV higher (its largest move is O's 1.48 Å, its shortest new contact is O–O at 1.34 Å and its highest filled level lies about 1.0 eV above the valence band); the same site from a starting structure with an anion in the empty site, 0.54 eV higher; the same site from a starting structure with bonded anions, 0.66 eV higher; the same site from a starting structure with bonded anions, 0.69 eV higher; the same site from its first guess, 0.78 eV higher."]}, "run_times": {"this_property": ["The learned potential PET-OMat, relaxations of a supercell with a vacancy (137 atoms, 1 defect position): 2.6 min on 16 vCPUs (AMD EPYC).", "r²SCAN relaxation in a fixed cell, 17 runs (2×2×2 k-mesh): from 75 s (137 atoms, 8 steps) to 5.2 min (137 atoms, 10 steps) on 16 vCPUs, summing to 57 min.", "r²SCAN single point, 19 runs (137 atoms, spin-polarised): from 80 s (2×2×2 k-mesh) to 6.7 min (12 k-points) on 16 vCPUs, summing to 54 min.", "r²SCAN single point, 2 runs (23 atoms): 9 s (48 k-points) and 11 s (72 k-points) on 4 vCPUs (AMD EPYC).", "Together these used 30 vCPU-hours.", "Its runs, timed or not, include those on the perfect crystal, but not any shared ones behind its element's energy."]}}